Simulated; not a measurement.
{"formula": "CuAlBr4", "space_group": "P-42c", "property": "point defect", "of": {"defect": "Tm on Cu's site"}, "method": {"name": "r²SCAN+rVV10 supercell at one k-point, searched from several starting structures in PBEsol, corrected for its size, and set against HSE06's band edges, with the 4f electrons of Tm held in the core, as many as Tm³⁺ has", "program": "VASP 6.6.1, with our DFT code for the band edges and the permittivity, and pydefect 0.10.1 for the correction", "known_error": "This sort of defect wasn't checked systematically, but donors' levels deeper than 0.1 eV were 0.4 eV from measured ones on average, and anion vacancies' 0.6 eV; any level at which the 4f shell of Tm gains or loses an electron is missing, and so is any charge that needs one; formation energies were 0.5 eV off for Schottky and Frenkel pairs, nearly all in halides, and a like calculation of neutral oxygen vacancies was 0.8 eV off."}, "notes": ["Charges from +2 to −2 were calculated, in a supercell of 48 atoms whose images lie 11.2 Å apart. There, at one mean-value k-point, away from Γ, VASP relaxed 18 defect structures with PBEsol, and then, with r²SCAN+rVV10, the best at each charge that the defect held. A relaxation stops, often at its first step in the second functional, once it is predicted to gain under 4 meV more in the first or 8 meV in the second, and that gain is counted. One that runs out of steps may have up to 50 meV left. The size correction (after Kumagai and Oba) uses a static permittivity of 4.6 to 5.6 by axis.", "The remaining notes are on the crystal's structure and ground state.", "r²SCAN+rVV10 puts Cu's and Ag's filled d levels too high, so such a compound's gap is typically 1 to 2 eV too narrow, and can close."], "caution": "Some of these results are doubtful; see the notes after them.", "values": {"host_band_gap_eV": 3.99, "stable_charges": [2, 1, 0, -2], "transition_levels": [{"charges": "+2/+1", "above_valence_band_eV": 1.67, "below_conduction_band_eV": 2.31}, {"charges": "+1/0", "above_valence_band_eV": 1.91, "below_conduction_band_eV": 2.08}, {"charges": "0/-2", "above_valence_band_eV": 3.62, "below_conduction_band_eV": 0.36}], "formation_energy_with_fermi_level_at_valence_band_top_eV": {"+2": 1.28, "+1": 2.95, "0": 4.86, "-1": 8.69, "-2": 12.11}, "formation_energy_with_fermi_level_in_mid_gap_eV": 4.86, "growth_for_these_energies": {"chemical_potentials_from_elements_at_0_K_eV": {"Tm": -6.14, "Cu": 0.0}, "in_equilibrium_with": ["elemental Cu", "solid AlBr₃ (structure by analogy)", "solid TmBr₃ (structure by analogy)"]}, "unpaired_electrons_outside_4f_shells": {"+2": 0, "+1": 1, "0": 0, "-2": 0}, "capture_of_a_carrier": {"charge_before": 1, "captures": "electron", "zero_phonon_line_eV": 2.08, "relaxation_energy_eV": 1.24, "mean_phonon_energy_meV": 17, "huang_rhys_factor": 71.8, "classical_barrier_to_nonradiative_capture_eV": 0.14, "emission_peak_if_radiative_eV": 0.84, "emission_width_at_300_K_eV": 0.61}}, "structure": {"cell": {"a": 5.617, "c": 10.573}, "sites": [["Cu", "2e", 0, 0, 0], ["Al", "2b", 0.5, 0, 0.25], ["Br", "8n", 0.2479, 0.265, 0.6267]], "relaxed_in": "r²SCAN+rVV10", "starting_structure": "a measured one from the Crystallography Open Database"}, "ground_state": {"method": "r²SCAN+rVV10", "program": "our DFT code", "energy_above_hull_meV_per_atom": 0, "magnetic_order": "none"}, "notes_on_the_results": {"notes": ["Aligned by the mean electrostatic potential, HSE06's valence-band top lies 1.06 eV below r²SCAN+rVV10's, and its conduction-band bottom 0.22 eV above r²SCAN+rVV10's, whose gap is 2.70 eV with the supercell's settings. Unless it is said below, a deep level stays put while those edges move, so its depth changes by that edge's shift.", "The level (0/−2) takes more than one electron at once (negative U), and there the charge −1 lies 0.20 eV higher.", "At a charge of +2, it has 5 Br at 2.65 to 2.95 Å, where Cu had 4 Br at 2.44 Å, and lies 0.9 Å off the site. At a charge of +1, with one unpaired electron and 52% of the atoms' spin on one Tm, it has 6 Br at 2.61 to 3.11 Å and 1 Al at 2.97 Å, where Cu had 4 Br at 2.44 Å, and lies 1.1 Å off the site, and 3 Br atoms have moved 0.6 to 0.7 Å off their sites. At a charge of 0, it has 4 Br at 2.53 to 2.92 Å and 1 Al at 2.86 Å, where Cu had 4 Br at 2.44 Å (of which 1 Br is now 3.10 Å away), and lies 1.2 Å off the site, and one Br atom has moved 1.1 Å away from the defect's site. At a charge of −2, it has 4 Br at 2.63 to 2.96 Å and 2 Al at 2.93 to 2.96 Å, where Cu had 4 Br at 2.44 Å, and lies 0.6 Å off the site, and 2 Br atoms have moved 1.0 Å off their sites.", "By these energies the crystal can't form from Br₂ at 1000 K and 1 bar (−1.08 eV for Br), so the growth that needs the least of that gas is taken, whether or not it is the best. The competing phases have Tm only as trivalent, so a real phase with another valence could raise the defect's least cost.", "At a charge of +1 the defect can capture an electron from the conduction-band bottom, which frees 2.08 eV. The atoms then move, by 10.7 amu^½ Å in mass-weighted distance, and give 1.24 eV to phonons, so the emission peaks at 0.84 eV. Of that relaxation, 0.13 eV is the correction for the cell's size, mostly for the ions' polarisation beyond it. The motion and its forces are only those within the cell. By the forces that set off that motion, the phonons' mean energy is 17 meV, and so the Huang–Rhys factor is 72. That makes the band 0.34 eV wide at half its height in the cold, and 0.61 eV at 300 K. The two states' parabolas cross 0.14 eV up, which is the classical barrier to capture without light. Any error in HSE06's gap passes into these energies. Stiff modes rule the phonons' mean energy, so the Huang–Rhys factor is a lower bound. This isn't the light of a transition within Tm's own d or f shells, which wasn't calculated. In our tests in GaN, this method's emission peaks were 0.15 to 0.9 eV too low.", "At a charge of −2 at least one starting structure didn't settle, or rearranged the whole cell, and is left out. The 4f electrons of Tm are held in the core, so any band edge, level or trapping that they would bring is left out.", "The size correction reaches 1.6 eV, so the energy at a charge of +2 is less sure. The charge +1 is stable by only 0.12 eV, which is within this method's error, so it may not be stable at all. Only the nearest neighbours are listed, so longer bonds may be left out. HSE06 often makes so wide a gap too narrow, by a few tenths of an eV or, in the widest, by over 2 eV, so levels may lie further from one edge or both than is given, and one just inside the true gap may be missed. The edges' error also passes into the formation energies of charged states, and of those with a shallow or localised carrier."]}, "run_times": {"this_property": ["Our DFT code, r²SCAN single point, 2 runs (12 atoms): 8 s (36 k-points) and 15 s (128 k-points) on 4 vCPUs (AMD EPYC).", "Our DFT code, r²SCAN single point with band energies, 3 runs (12 atoms): from 6 s (36 k-points, bands at 6 k-points) to 17 s (36 k-points, bands at 43 k-points) on 4 vCPUs (AMD EPYC), summing to 37 s.", "Our DFT code, HSE06 single point with band energies (12 atoms, 32 k-points, bands at 1 k-point): 52 s on 16 vCPUs (AMD EPYC).", "Our DFT code, r²SCAN DFPT Γ-point phonons, permittivity and Born charges with their ground state (12 atoms, 75 k-points, further k-points of its own for the field's response): 38 s on 16 vCPUs (AMD EPYC).", "pydefect, finite-size charge corrections, 19 runs: 2 to 3 s each on 4 vCPUs (AMD EPYC), summing to 40 s.", "Its runs, timed or not, include those on the perfect crystal, and any on an element, but not those behind its hull of competing phases."]}}